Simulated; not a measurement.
{"formula": "Y12Zn6Sn", "space_group": "Im-3", "property": "relaxed structure and formation energy", "method": {"name": "r²SCAN", "program": "dft", "known_error": "On alloys and other crystals with few anions or none in our tests, it missed measured formation enthalpies by 0.05 eV per atom and volumes by 1.5% on average. Its competing phases and elements may have used any of our builds. Put on one zero, their energies agreed within 0.13 meV per atom in nine of ten, but about one magnetic run in fifty ended in another state."}, "notes": ["A learned potential took the relaxation's first steps, and DFT finished it. No distortion of lower symmetry was looked for, except any that an order of spins or orbitals brings, so the crystal may be unstable against one.", "The values with spin–orbit coupling rest on a further run, with no atom moved. All the others leave it out.", "The hull is built from a list of measured and predicted phases of these elements, in the same method. Most of those were relaxed by a learned potential and then loosely by DFT, which in a few left the potential's cell as it was.", "In our tests the cohesive energies of 22 transition metals missed by 0.4 eV per atom on average, and a compound carries its elements' errors in proportion.", "The states at the Fermi level are averaged over about 0.1 eV.", "The formation energy is relative to hcp Y (ferromagnetic in r²SCAN, unlike the real metal; the moments lower that metal by about 40 meV per Y atom), hcp Zn and grey Sn.", "Our list of phases has no other structure of this formula, so none was compared.", "r²SCAN puts grey tin, the reference for Sn, about 0.1 eV per atom too far below white tin, the metal (against the real difference in Mehl et al., arXiv:2010.07168). So a metal's formation energy can be about 0.1 eV too high for each Sn atom, as our fit to measured intermetallics also finds, with a wide scatter. That changes its energy above the hull only where elemental Sn is a competing phase."], "structure": {"cell": {"a": 10.03}, "sites": [["Y", "24g", 0, 0.1912, 0.2941], ["Zn", "12e", 0.1217, 0, 0.5], ["Sn", "2a", 0, 0, 0]], "relaxed_in": "r²SCAN", "before_relaxation": {"source": "a calculated one from the Alexandria database", "space_group": "Im-3", "cell": {"a": 10.043}, "sites": [["Y", "24g", 0, 0.191, 0.2914], ["Zn", "12e", 0.1233, 0, 0.5], ["Sn", "2a", 0, 0, 0]]}}, "values": {"formation_energy_eV_per_atom": -0.299, "energy_above_hull_meV_per_atom": 77, "cohesive_energy_eV_per_atom": 3.54, "band_gap_eV": 0.0, "states_at_fermi_level_per_eV_per_atom": 0.58, "unenhanced_sommerfeld_coefficient_mJ_per_K2_per_mol_of_atoms": 1.37, "density_g_per_cm3": 5.19, "volume_Å3_per_atom": 26.56, "magnetic_order": "none", "formation_energy_with_spin_orbit_eV_per_atom": -0.299, "band_gap_with_spin_orbit_eV": 0.0, "states_at_fermi_level_with_spin_orbit_per_eV_per_atom": 0.58, "dimensions_of_bonding": 3, "is_polar": false, "nearest_neighbours_Å": {"Zn–Zn": 2.44, "Y–Zn": 2.79, "Y–Sn": 3.52}, "neighbours": {"Y": "4 Zn (1 at 2.79, 2 at 3.07 and 1 at 3.55 Å), 1 Sn at 3.52 Å and 9 Y (4 at 3.67, 4 at 3.73 and 1 at 3.84 Å)", "Zn": "1 Zn at 2.44 Å and 8 Y (2 at 2.79, 4 at 3.07 and 2 at 3.55 Å)", "Sn": "12 Y at 3.52 Å [icosahedron]"}, "lowest_mixture_of_other_formulas": [{"formula": "Y2Zn", "space_group": "Pnma", "share_of_atoms": 0.684, "formation_energy_eV_per_atom": -0.273, "structure_is_from": "OQMD"}, {"formula": "YZn", "space_group": "Pm-3m", "share_of_atoms": 0.175, "formation_energy_eV_per_atom": -0.385, "structure_is_from": "the Materials Project"}, {"formula": "Y5Sn3", "space_group": "P6_3/mcm", "share_of_atoms": 0.14, "formation_energy_eV_per_atom": -0.866, "structure_is_from": "the Materials Project"}], "energy_above_that_mixture_meV_per_atom": 77}, "notes_on_the_results": {"notes": ["No lower state came from starting with parallel or opposed spins."]}, "run_times": {"relaxation_and_ground_state": ["The learned potential PET-MAD, first guess at the structure, which DFT may not use (19 atoms): 16 s on 4 vCPUs (Intel Xeon).", "r²SCAN single point, 5 runs (19 atoms): from 12 s (4×4×4 k-mesh, light settings) to 34 s (4×4×4 k-mesh, spin-polarised, light settings) on 4 vCPUs (Intel Xeon), summing to 2.2 min.", "r²SCAN single point, 6 runs: from 5 s (19 atoms, 6×6×6 k-mesh) to 41 s (19 atoms, 4×4×4 k-mesh, spin-polarised, light settings) on 16 vCPUs, summing to 1.9 min.", "r²SCAN relaxation (19 atoms, 5×5×5 k-mesh, 4 steps): 10 s on 16 vCPUs (Intel Xeon).", "r²SCAN single point with band energies (19 atoms, 5×5×5 k-mesh, bands at 35 k-points): 13 s on 16 vCPUs (AMD EPYC).", "r²SCAN single point with density of states (19 atoms, 32 k-points, 256-point k-mesh for the density of states): 12 s on 16 vCPUs (Intel Xeon).", "r²SCAN+SOC single point with density of states (19 atoms, 32 k-points, 256-point k-mesh for the density of states): 23 s on 16 vCPUs (AMD EPYC).", "Together these used 55 vCPU-minutes."]}}